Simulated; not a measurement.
{"formula": "YAlSi", "space_group": "Cmcm", "property": "optical response and colour of a metal", "method": {"name": "r²SCAN", "program": "dft", "known_error": "In our tests on 21 metals, its reflectance near 633 nm missed the measured one by 4 percentage points in the median, but by 19 to 28 in copper, TiN and AuAl₂, and in an earlier test by 38 in VN."}, "notes": ["The spectrum is that of independent particles, without local fields or spin–orbit coupling. The free electrons' damping isn't calculated, but taken as 0.1 eV. The transitions between bands are smeared by 0.1 eV, and their lifetimes, which would smooth peaks and dips, are left out.", "A reflectance is a flat surface's at normal incidence, and the colour is that of its mirror reflection in daylight. They and ε are means over polarisations. The film is free-standing and has that mean ε, and the sunlight is AM1.5G. The sphere is far smaller than the wavelength, and a value for a range is a mean over photon energy. The dip is the lowest clear local minimum from 390 to 750 nm, and its place is only rough.", "The lowest plasmon is taken as the first energy at which ε₁ rises through zero with an ε₂ under 2, or under 5 if that zero is sharp. The strongest peak of energy loss can lie far higher. Over 8 eV ε₁ often grazes zero, so the plasmon can be many eV wide, and another zero could have counted. Its energy hasn't been tested against measurement."], "values": {"unscreened_plasma_energy_of_free_electrons_eV": 4.31, "least_unscreened_plasma_energy_over_polarisations_eV": 3.13, "polarisation_of_plasmon_and_onset": "along a", "lowest_plasmon_eV": 15.39, "interband_onset_eV": null, "reflectance_percent": {"450 nm": 53, "550 nm": 51, "633 nm": 52, "650 nm": 52}, "permittivity_at_633_nm": {"ε1": 5.9, "ε2": 21}, "dip_in_reflectance": {"wavelength_nm": 550, "reflectance_percent": 51}, "interband_ε2": {"0.5 eV": 18, "0.75 eV": 21, "1 eV": 28, "1.25 eV": 25, "1.5 eV": 25, "2 eV": 21, "3 eV": 18, "5 eV": 9.3}, "colour_CIELAB": {"L*": 77, "a*": 1, "b*": -2, "C*": 2}, "sunlight_absorbed_by_an_opaque_piece_percent": 45, "daylight_through_a_10_nm_film_percent": 21, "width_of_hyperbolic_range_eV": 0.0, "absorption_of_a_small_sphere_in_water_um2_per_um3": {"400 to 700 nm": 11, "700 to 1350 nm": 4.5}, "mean_interband_ε2_from_800_to_2500_nm": 24}, "structure": {"cell": {"a": 3.986, "b": 10.328, "c": 5.709}, "sites": [["Y", "4c", 0, 0.3052, 0.25], ["Al", "4a", 0, 0, 0], ["Si", "4c", 0, 0.5985, 0.25]], "relaxed_in": "r²SCAN", "starting_structure": "a measured one from the Crystallography Open Database"}, "ground_state": {"method": "r²SCAN", "program": "dft", "energy_above_hull_meV_per_atom": 0, "magnetic_order": "none"}, "notes_on_the_results": {"notes": ["The free electrons' plasma energy is 4.31 eV (5.1 along a, 3.1 along b and 4.4 along c). The plasmon is given for light polarised along a, where the crystal conducts best. That polarisation's ε₁ first rises through zero at 0.89 eV, but with an ε₂ of 34 that is too damped to count as a plasmon. The lowest zero that is sharp, or has little loss, is the plasmon at 15.39 eV.", "Up to 8 eV, the mean ε₂ of the transitions between bands has a local peak of 28 at 1.0 eV. For light polarised along a, the ε₂ of the transitions between bands is already over 1 at 0.3 eV, the lowest energy that is looked at, so no onset is given. A clear window, in which it stays under 1 just above the plasmon, is looked for only where the plasmon lies under 5 eV.", "At 633 nm, by axis, ε is −3.6 + 21i along a, 11 + 18i along b and 11 + 24i along c. Depending on the polarisation, it reflects 58% along a, 47% along b and 52% along c, a contrast of 11 points.", "The absorption of a small sphere of it in water has no strong, clear peak between 0.5 and 5 eV, but rises to 55 μm² per μm³ by 5 eV. The sphere's plasmon needs ε₁ near −3.5 and a small ε₂.", "From 2.52 eV to 3.59 eV, ε₁ is negative for one polarisation and positive for another, and that is the widest of several such stretches. But to count as hyperbolic it has to be larger in size than ε₂ in both, and no such range is 0.05 eV wide. Within that stretch it comes nearest at 2.86 eV, where ε is −0.25 + 18i along a, 4.5 + 21i along b and −5.0 + 24i along c."]}, "run_times": {"this_property": ["r²SCAN single point with independent-particle optics (6 atoms, 540 k-points, 45 empty bands): 4.7 min on 4 vCPUs (AMD EPYC)."]}}